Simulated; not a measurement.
{"formula": "Mg5Au2Ga", "space_group": "Pbam", "property": "Bader charges", "method": {"name": "r²SCAN, with Bader's analysis of the density", "program": "our DFT code", "known_error": "In our tests on over 100 crystals, our DFT code's and VASP's mean charges of an element differed by 0.01 e in the median, and by about 0.3 e at most, in perchlorates, where our DFT code's match a calculation with all the electrons."}, "notes": ["A Bader charge is not an oxidation state: in a salt it's usually smaller, and in an alloy it also counts how the atoms share the space.", "Our own script averages the atoms' charges, and gives any maximum of the density on a bond between two like atoms of a non-metal or metalloid to those atoms.", "Electrons between the atoms, as in an electride, count as an atom's unless the density has a maximum there.", "The values leave out spin–orbit coupling."], "values": {"mean_charges_e": {"Mg": 1.53, "Au": -2.7, "Ga": -2.26}, "mean_basin_volumes_Å3": {"Mg": 6.6, "Au": 39.8, "Ga": 35.6}}, "structure": {"cell": {"a": 5.889, "b": 11.294, "c": 4.457}, "sites": [["Mg", "2a", 0, 0, 0], ["Mg", "4g", 0.1146, 0.2648, 0], ["Mg", "4h", 0.1716, 0.6099, 0.5], ["Au", "4h", 0.1411, 0.8601, 0.5], ["Ga", "2c", 0, 0.5, 0]], "relaxed_in": "r²SCAN", "starting_structure": "a calculated one from the Alexandria database"}, "ground_state": {"method": "r²SCAN", "program": "our DFT code", "energy_above_hull_meV_per_atom": 39, "magnetic_order": "none"}, "run_times": {"this_property": ["Our DFT code, r²SCAN single point with Bader charges (16 atoms, 288 k-points): 10 s on 16 vCPUs (AMD EPYC)."]}}